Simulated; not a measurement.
{"formula": "EuH2", "space_group": "Pnma", "property": "shifts of the vibrations at Γ with pressure", "method": {"name": "harmonic modes at Γ, from force constants by displacements in r²SCAN, in cells with 2% less and more volume, with the shape and atoms relaxed, in the same magnetic order", "program": "The DFT code, with our own scripts for the modes and their slopes", "known_error": "We haven't tested a magnet's slopes against measurement, but in 14 insulators without moments, half of 62 measured slopes, all under 10 cm⁻¹ per GPa, were met within 0.4."}, "notes": ["A Grüneisen parameter is −d ln ν/d ln V, and a slope is that times the frequency over the bulk modulus, both at zero pressure and 0 K.", "In our tests, two codes' Grüneisen parameters differed by up to 0.15 for lines above 170 cm⁻¹, and mostly by up to 0.4 for those from 90 to 150, and none under 90 was compared. For a line near 90 cm⁻¹ that pressure softens fast, they were −5.9 and −4.4.", "Polar modes are taken at their transverse frequencies.", "The remaining notes are on the crystal's structure and ground state.", "r²SCAN can make the volume of a compound of divalent Eu 5% too small.", "r²SCAN puts europium's filled 4f states too high, so the real gap may be much wider than r²SCAN's.", "r²SCAN can choose the wrong magnetic order, or give one to a crystal that really has none."], "caution": "The crystal's structure or ground state is in some doubt; see the notes after the results.", "structure": {"cell": {"a": 6.109, "b": 3.709, "c": 7.076}, "sites": [["Eu", "4c", 0.2418, 0.25, 0.115], ["H", "4c", 0.3568, 0.25, 0.4309], ["H", "4c", 0.4687, 0.25, 0.82]], "relaxed_in": "r²SCAN", "starting_structure": "a measured one, of the deuterated compound, from the Crystallography Open Database"}, "values": {"highest_mode_slope_cm-1_per_GPa": 21.2, "highest_mode_gruneisen_parameter": 0.89, "least_gruneisen_parameter_of_modes_from_50_cm-1": 0.49, "modes": [{"frequency_cm-1": 64, "symmetry": "Au", "allowed_in": "neither Raman nor infrared", "gruneisen_parameter": 1.3, "slope_cm-1_per_GPa": 1.9, "kinetic_energy_and_motion": "Eu 100%"}, {"frequency_cm-1": 75, "symmetry": "B3g", "allowed_in": "Raman", "gruneisen_parameter": 1.1, "slope_cm-1_per_GPa": 1.9, "kinetic_energy_and_motion": "Eu 100%"}, {"frequency_cm-1": 76, "symmetry": "Ag", "allowed_in": "Raman", "gruneisen_parameter": 0.6, "slope_cm-1_per_GPa": 1.0, "kinetic_energy_and_motion": "Eu 100%"}, {"frequency_cm-1": 91, "symmetry": "B1g", "allowed_in": "Raman", "gruneisen_parameter": 1.0, "slope_cm-1_per_GPa": 2.0, "kinetic_energy_and_motion": "Eu 100%"}, {"frequency_cm-1": 93, "symmetry": "B1u", "allowed_in": "infrared", "gruneisen_parameter": 0.7, "slope_cm-1_per_GPa": 1.5, "kinetic_energy_and_motion": "Eu 100%"}, {"frequency_cm-1": 100, "symmetry": "Ag", "allowed_in": "Raman", "gruneisen_parameter": 0.8, "slope_cm-1_per_GPa": 1.7, "kinetic_energy_and_motion": "Eu 100%"}, {"frequency_cm-1": 113, "symmetry": "B2g", "allowed_in": "Raman", "gruneisen_parameter": 1.0, "slope_cm-1_per_GPa": 2.5, "kinetic_energy_and_motion": "Eu 100%"}, {"frequency_cm-1": 116, "symmetry": "B3u", "allowed_in": "infrared", "gruneisen_parameter": 1.0, "slope_cm-1_per_GPa": 2.6, "kinetic_energy_and_motion": "Eu 99%"}, {"frequency_cm-1": 130, "symmetry": "B2g", "allowed_in": "Raman", "gruneisen_parameter": 1.0, "slope_cm-1_per_GPa": 2.8, "kinetic_energy_and_motion": "Eu 100%"}, {"frequency_cm-1": 601, "symmetry": "B1u", "allowed_in": "infrared", "gruneisen_parameter": 1.63, "slope_cm-1_per_GPa": 21.9, "kinetic_energy_and_motion": "H 99%; stretches Eu–H"}, {"frequency_cm-1": 608, "symmetry": "B3u", "allowed_in": "infrared", "gruneisen_parameter": 1.81, "slope_cm-1_per_GPa": 24.6, "kinetic_energy_and_motion": "H 99%; stretches Eu–H"}, {"frequency_cm-1": 638, "symmetry": "B2u", "allowed_in": "infrared", "gruneisen_parameter": 1.98, "slope_cm-1_per_GPa": 28.3, "kinetic_energy_and_motion": "H 99%; stretches Eu–H"}, {"frequency_cm-1": 646, "symmetry": "Au", "allowed_in": "neither Raman nor infrared", "gruneisen_parameter": 1.88, "slope_cm-1_per_GPa": 27.2, "kinetic_energy_and_motion": "H 100%; stretches Eu–H"}, {"frequency_cm-1": 661, "symmetry": "Ag", "allowed_in": "Raman", "gruneisen_parameter": 1.45, "slope_cm-1_per_GPa": 21.4, "kinetic_energy_and_motion": "H 100%; stretches Eu–H"}, {"frequency_cm-1": 667, "symmetry": "B1g", "allowed_in": "Raman", "gruneisen_parameter": 1.63, "slope_cm-1_per_GPa": 24.2, "kinetic_energy_and_motion": "H 100%; stretches Eu–H"}, {"frequency_cm-1": 690, "symmetry": "B3u", "allowed_in": "infrared", "gruneisen_parameter": 1.03, "slope_cm-1_per_GPa": 15.8, "kinetic_energy_and_motion": "H 99%"}, {"frequency_cm-1": 703, "symmetry": "B3g", "allowed_in": "Raman", "gruneisen_parameter": 1.51, "slope_cm-1_per_GPa": 23.8, "kinetic_energy_and_motion": "H 100%; stretches Eu–H"}, {"frequency_cm-1": 715, "symmetry": "Ag", "allowed_in": "Raman", "gruneisen_parameter": 0.7, "slope_cm-1_per_GPa": 11.1, "kinetic_energy_and_motion": "H 100%"}, {"frequency_cm-1": 726, "symmetry": "B2g", "allowed_in": "Raman", "gruneisen_parameter": 1.41, "slope_cm-1_per_GPa": 22.9, "kinetic_energy_and_motion": "H 100%; stretches Eu–H"}, {"frequency_cm-1": 751, "symmetry": "B1u", "allowed_in": "infrared", "gruneisen_parameter": 0.96, "slope_cm-1_per_GPa": 16.1, "kinetic_energy_and_motion": "H 100%; stretches Eu–H"}, {"frequency_cm-1": 791, "symmetry": "B2g", "allowed_in": "Raman", "gruneisen_parameter": 0.49, "slope_cm-1_per_GPa": 8.7, "kinetic_energy_and_motion": "H 100%"}, {"frequency_cm-1": 842, "symmetry": "B3u", "allowed_in": "infrared", "gruneisen_parameter": 0.67, "slope_cm-1_per_GPa": 12.6, "kinetic_energy_and_motion": "H 100%"}, {"frequency_cm-1": 892, "symmetry": "B2g", "allowed_in": "Raman", "gruneisen_parameter": 0.56, "slope_cm-1_per_GPa": 11.1, "kinetic_energy_and_motion": "H 100%"}, {"frequency_cm-1": 914, "symmetry": "B1u", "allowed_in": "infrared", "gruneisen_parameter": 0.57, "slope_cm-1_per_GPa": 11.6, "kinetic_energy_and_motion": "H 100%; stretches Eu–H"}, {"frequency_cm-1": 923, "symmetry": "Ag", "allowed_in": "Raman", "gruneisen_parameter": 0.57, "slope_cm-1_per_GPa": 11.7, "kinetic_energy_and_motion": "H 100%"}, {"frequency_cm-1": 933, "symmetry": "Au", "allowed_in": "neither Raman nor infrared", "gruneisen_parameter": 0.93, "slope_cm-1_per_GPa": 19.3, "kinetic_energy_and_motion": "H 100%"}, {"frequency_cm-1": 976, "symmetry": "B1g", "allowed_in": "Raman", "gruneisen_parameter": 0.79, "slope_cm-1_per_GPa": 17.3, "kinetic_energy_and_motion": "H 100%"}, {"frequency_cm-1": 977, "symmetry": "B2u", "allowed_in": "infrared", "gruneisen_parameter": 0.9, "slope_cm-1_per_GPa": 19.6, "kinetic_energy_and_motion": "H 100%"}, {"frequency_cm-1": 1006, "symmetry": "B3g", "allowed_in": "Raman", "gruneisen_parameter": 0.83, "slope_cm-1_per_GPa": 18.6, "kinetic_energy_and_motion": "H 100%"}, {"frequency_cm-1": 1016, "symmetry": "Ag", "allowed_in": "Raman", "gruneisen_parameter": 1.12, "slope_cm-1_per_GPa": 25.5, "kinetic_energy_and_motion": "H 100%; stretches Eu–H"}, {"frequency_cm-1": 1038, "symmetry": "B1u", "allowed_in": "infrared", "gruneisen_parameter": 1.03, "slope_cm-1_per_GPa": 23.9, "kinetic_energy_and_motion": "H 100%; stretches Eu–H"}, {"frequency_cm-1": 1046, "symmetry": "B2g", "allowed_in": "Raman", "gruneisen_parameter": 0.97, "slope_cm-1_per_GPa": 22.6, "kinetic_energy_and_motion": "H 100%; stretches Eu–H"}, {"frequency_cm-1": 1067, "symmetry": "B3u", "allowed_in": "infrared", "gruneisen_parameter": 0.89, "slope_cm-1_per_GPa": 21.2, "kinetic_energy_and_motion": "H 100%; stretches Eu–H"}], "bulk_modulus_GPa": 45, "percent_change_of_axes_for_1_percent_of_volume": {"a": 0.41, "b": 0.31, "c": 0.28}}, "measured": ["Measured: bulk modulus 39.9 GPa (powder, compression in helium)."], "ground_state": {"method": "r²SCAN", "program": "dft", "energy_above_hull_meV_per_atom": 0, "magnetic_order": "ferromagnetic"}, "notes_on_the_results": {"notes": ["A separate calculation of its harmonic spectrum, by frozen waves, found no imaginary mode at its own wavevectors.", "The remaining notes are on the crystal's structure and ground state.", "Its volume ends 6% smaller than in the measured structure from which it began, which is beyond the usual error.", "Learned potentials relaxed some other structures of this formula and put them higher, and DFT didn't calculate them, so one may still be lower."]}, "run_times": {"this_property": ["r²SCAN relaxation in a fixed cell, 8 runs (12 atoms, 240 k-points, spin-polarised): from 11 s (1 step) to 22 s (3 steps) on 16 vCPUs (AMD EPYC), summing to 2.1 min.", "r²SCAN finite-difference Γ-point phonons with their ground state, 3 runs (12 atoms, 240 k-points, spin-polarised): 3.1 to 6.2 min each on 16 vCPUs, summing to 13 min.", "Together these used 4.0 vCPU-hours."]}}